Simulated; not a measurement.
{"formula": "InSeF", "space_group": "C2/m", "property": "dielectric response", "method": {"name": "r²SCAN perturbation theory for the field, and r²SCAN+rVV10 finite displacements for the vibrations, at 0 K", "program": "dft", "known_error": "In our tests against measurements, in r²SCAN, electronic permittivities of main-group and closed-shell compounds were typically 4% too high (65 crystals), and static ones under 20 were 4% off (85, mostly measured at room temperature)."}, "notes": ["In our tests on crystals that have gaps under 1.5 eV and no Pb or Bi, the electronic permittivity was up to 40% off.", "The indices and the reflectance, at normal incidence, hold well below the gap and above the vibrations, and the polarisability is by Clausius and Mossotti's relation. A single permittivity is a mean over directions, and the single index and the reflectance follow from the mean electronic permittivity. The principal indices are listed lowest first, and the birefringence is their spread.", "Tensors have x along a and y in the plane of a and b, and a Born tensor is that of the atom at its site's listed position, with a row for each direction of the field.", "The listed frequencies are harmonic, at Γ and transverse, with each degenerate set given once. Stability away from Γ wasn't calculated.", "The remaining notes are on the crystal's structure and ground state.", "The gap in r²SCAN+rVV10 is typically 20 to 30% too narrow, by our tests."], "values": {"static_permittivity": 12.8, "electronic_permittivity": 5.0, "ionic_permittivity": 7.82, "refractive_index": 2.24, "principal_refractive_indices": [2.039, 2.263, 2.391], "birefringence": 0.352, "reflectance_below_the_gap": 0.146, "electronic_polarisability_Å3_per_formula_unit": 8.64, "static_permittivity_tensor": [[6.93, 0, -1.09], [0, 23.1, 0], [-1.09, 0, 8.44]], "electronic_permittivity_tensor": [[4.35, 0, 0.39], [0, 5.72, 0], [0.39, 0, 4.93]], "born_charges_e": [{"site": "In", "mean": 3.08, "tensor": [[2.38, 0, -0.32], [0, 3.57, 0], [-0.42, 0, 3.3]]}, {"site": "Se", "mean": -1.47, "tensor": [[-1.01, 0, -0.32], [0, -2.24, 0], [-0.31, 0, -1.16]]}, {"site": "F", "mean": -1.61, "tensor": [[-1.37, 0, 0.64], [0, -1.33, 0], [0.73, 0, -2.14]]}], "infrared_active_frequencies_cm-1": [89, 152, 159, 208, 238, 369], "permittivity_that_each_adds": [4.43, 0.74, 1.36, 0.0, 0.58, 0.72], "other_optical_frequencies_cm-1": [67, 68, 157, 167, 173, 204, 232, 274, 379], "highest_polar_longitudinal_frequency_cm-1": 454}, "structure": {"cell": {"a": 12.078, "b": 3.847, "c": 5.948, "beta": 113.59}, "sites": [["In", "4i", 0.227, 0, 0.2445], ["Se", "4i", 0.4064, 0, 0.6829], ["F", "4i", 0.1838, 0, 0.8629]], "relaxed_in": "r²SCAN+rVV10", "starting_structure": "a calculated one from the Alexandria database"}, "ground_state": {"method": "r²SCAN+rVV10", "program": "dft", "energy_above_hull_meV_per_atom": 38, "magnetic_order": "none"}, "notes_on_the_results": {"notes": ["Light that passes straight through the layers has indices of 2.123 and 2.391, which differ by 0.268.", "For a field straight across the layers the static permittivity is 6.37. Of the 7.82 that the ions add to the mean permittivity, 4.43 comes from the vibration at 89 cm⁻¹ (kinetic energy 90% F), 1.36 from that at 159 cm⁻¹ (62% Se and 37% In) and 0.74 from that at 152 cm⁻¹ (53% Se, 33% In and 14% F). The polar vibrations' mean frequency, weighted by what each adds and taken over inverse squares, is 109 cm⁻¹.", "The lowest optical vibration's kinetic energy is 63% In and 37% Se, and the highest one's 89% F.", "The structure's symmetry forbids piezoelectricity.", "The remaining notes are on the crystal's structure and ground state.", "The crystal's relaxation began in space group P-1 with 6 atoms in the primitive cell, and ended within 0.03 Å of the higher symmetry of space group C2/m."]}, "run_times": {"this_property": ["r²SCAN+rVV10 finite-difference Γ-point phonons with their ground state (6 atoms, 140 k-points): 64 s on 16 vCPUs (Intel Xeon).", "r²SCAN DFPT permittivity and Born charges with their ground state (6 atoms, 140 k-points, further k-points of its own for the field's response): 60 s on 16 vCPUs (Intel Xeon).", "Together these used 33 vCPU-minutes."]}}